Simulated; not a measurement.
{"formula": "Sr3AlO4F", "space_group": "I4/mcm", "property": "band gap's change with temperature", "method": {"name": "the non-adiabatic theory of Allen, Heine and Cardona, with r²SCAN's electrons and harmonic phonons from displaced atoms in a supercell", "program": "VASP 6.6.1, with our DFT code for the Born charges, the electronic permittivity and the expansion's effect on the gap; UPET 0.3.1 for the learned potentials; phonopy 4.13.0 to test the phonons; and our own scripts for the force constants, the longest polar waves, Fröhlich's estimate and the expansion", "known_error": "In our tests on tetrahedral group IV, III–V and II–VI semiconductors, 12 slopes near 300 K were typically 12% off measurement, mostly too gentle, and 15 zero-point shifts 40% off (most against the values in Miglio et al., arXiv:2011.12765), mostly too large in size, but other crystals may err far more: in LiH the method missed nearly all of the gap's measured fall from 0 to 300 K."}, "notes": ["Each shift, and each change of the cell, is from the static crystal, whose atoms are at rest. A band edge's shift is positive upward in energy. The edges' wave vectors are the ground state's, and a real or warm crystal may order its valleys otherwise. Excitons, spin–orbit coupling and the phonons' anharmonicity are left out.", "The thermal expansion is by the quasi-harmonic approximation to first order, in the learned potential PET-OMAD, on a structure that the potential relaxed and DFT didn't. Its strains are put on the cell that is given, and DFT gives their effect on the gap.", "Such potentials' expansions are typically 10 to 20% off measurement, and sometimes far more, and they often err on which axis expands more.", "The phonons were calculated in one supercell, of 72 atoms and with one wave vector for its electrons, and interpolated to a mesh of 12×12×12, with a correction for longer polar waves.", "A broadening of the levels by 20 meV leaves the polar phonons' part of the slope unsure by about 20%, and usually too steep.", "Fröhlich's binding, αħω, is what the field of the polar phonons alone would give a carrier at its band edge, and is only for comparison. Its mass is the square of the mean of √m over directions and over the edge's bands, a polar phonon's energy from the edge.", "A band edge's k is in the reciprocal vectors of the cell that is given.", "The remaining notes are on the crystal's structure and ground state.", "The gap in r²SCAN is typically 20 to 30% too narrow, by our tests."], "caution": "Some of these results are doubtful; see the notes after them.", "structure": {"cell": {"a": 6.754, "c": 11.158}, "sites": [["Sr", "4a", 0, 0, 0.25], ["Sr", "8h", 0.1677, 0.6677, 0], ["Al", "4b", 0, 0.5, 0.25], ["O", "16l", 0.1426, 0.6426, 0.3517], ["F", "4c", 0, 0, 0]], "relaxed_in": "r²SCAN", "starting_structure": "a calculated one from the Materials Project"}, "values": {"slope_at_300_K_meV_per_K": null, "zero_point_shift_meV": null, "shift_at_300_K_meV": null, "change_from_0_to_300_K_meV": null, "band_gap_at_300_K_in_r²SCAN_eV": null, "by_vibrations_at_a_fixed_lattice": {"slope_at_300_K_meV_per_K": -0.9, "zero_point_shift_meV": -534, "shift_at_300_K_meV": -652}, "valence_edge_at_a_fixed_lattice": {"at": "the zone-boundary point k = (0.5, 0.5, 0)", "slope_at_300_K_meV_per_K": 0.2, "zero_point_shift_meV": 318, "shift_at_300_K_meV": 304}, "conduction_edge_at_a_fixed_lattice": {"at": "Γ", "slope_at_300_K_meV_per_K": -0.7, "zero_point_shift_meV": -216, "shift_at_300_K_meV": -348}, "frohlich_coupling": {"hole": 6.7, "electron": 2.9}, "frohlich_binding_meV": {"hole": 324, "electron": 141}, "frohlich_mass_m_e": {"hole": 2.3, "electron": 0.42}, "mean_electronic_permittivity": 3.2, "mean_static_permittivity": 17.7, "mean_polar_phonon_meV": 49, "mean_phonon_meV": 37, "rms_displacement_along_one_axis_pm": {"O": {"0 K": 6.3, "300 K": 10.4}, "F": {"0 K": 6.6, "300 K": 12.4}, "Al": {"0 K": 4.3, "300 K": 6.6}, "Sr": {"0 K": 4.1, "300 K": 8.5}}}, "ground_state": {"method": "r²SCAN", "program": "our DFT code", "energy_above_hull_meV_per_atom": 0, "band_gap_eV": 5.05, "magnetic_order": "none"}, "notes_on_the_results": {"notes": ["The expansion changes the volume by +0.90% at 0 K and +2.26% at 300 K, by which temperature it has changed a by +0.80% and c by +0.65%.", "That would move the gap by −79 meV at 0 K and −198 meV at 300 K, with a slope of −0.541 meV/K.", "A check by a second learned potential gave no usable result.", "With that expansion the gap's shifts at 0 and 300 K would be −614 and −851 meV, with a slope of −1.444 meV/K. Those totals are too unsure to be among the values, and the shifts at a fixed lattice aren't those of a real crystal.", "Halving that mesh moves the shifts at 0 and 300 K by 36 and 19 meV, and the slope by 0.08 meV/K.", "A hole couples so strongly that it may well trap itself, which this theory leaves out.", "In VASP's runs for the vibrations, the gap between the wave vectors of the ground state's edges is 5.05 eV before any shift."]}, "run_times": {"this_property": ["Our DFT code, r²SCAN single point, 5 runs (18 atoms): from 8 s (32 k-points) to 9 s (144 k-points) on 4 vCPUs (AMD EPYC), summing to 43 s.", "Our DFT code, r²SCAN DFPT permittivity and Born charges with their ground state (18 atoms, 32 k-points, further k-points of its own for the field's response): 9 s on 16 vCPUs (AMD EPYC).", "The learned potential PET-OMAD, relaxation, and quasi-harmonic phonons in supercells (18-atom unit cell): 4.2 min on 4 vCPUs (AMD EPYC).", "Our DFT code, r²SCAN single point with band energies, 4 runs (18 atoms, 32 k-points, bands at 32 k-points): 15 s each on 4 vCPUs (AMD EPYC), summing to 60 s.", "The learned potential PET-MAD, relaxation, and quasi-harmonic phonons in supercells (18-atom unit cell): 4.2 min on 4 vCPUs (AMD EPYC)."]}}